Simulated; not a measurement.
{"fragment": "CHCHCHCCHO", "formula": "C5H4O", "face": "Ir(111)", "about": "Part of a network of reactions for the thermal atomic layer deposition of Ir on itself. The slab was cut from the crystal at rev-vdW-DF2's lattice (a = 3.859 Å), and is 11.1 Å thick, with its lowest 67% of atoms held. In rev-vdW-DF2's tests of this slab with Cl, CO and an adatom, a finer k-mesh than the energies' moved an energy of adsorption by up to 0.02 eV (1.0%), a wider cell (where the site was the same) by 0.05 eV (2.3%), and more held layers by 0.06 eV (2.9%), where the percentages are of those energies' mean size.", "method": "Plane-wave PAW DFT. rev-vdW-DF2 made the structures and vibrations, from starts that learned potentials proposed, and r²SCAN+rVV10, optB88-vdW and RPBE are single points on those structures. optB88-vdW is close kin to rev-vdW-DF2, so their agreement shows little, and RPBE has no dispersion, so it binds large fragments too weakly. A star marks what is adsorbed. Each fragment is alone in its cell on a clean face, where a film that grows is crowded and rough. Energies are electronic, with no zero-point energy unless they say so. The slab is Ir96, with its lowest 64 atoms held, in a cell of 1.03 nm² by 27.5 Å, with a dipole correction. Its k-mesh is 2×2 shifted for structures and 3×3 shifted for energies, which are extrapolated from a Gaussian smearing of 0.2 eV. Each energy had a search for lower electronic states. rev-vdW-DF2's also tested for a magnet, and the other methods have spin only where it found one. Free molecules and solids were relaxed in rev-vdW-DF2 too, in cells and meshes of their own, and each method has one cutoff for them and the slab. Atoms count as bonded within 1.22 times the sum of their covalent radii plus 0.1 Å, and hollows of different stacking aren't told apart. Wavenumbers are with the slab held still, so by the reduced mass the stretch of a bond to one of its atoms is too low, by up to about half where that atom is much the lighter.", "search": "The learned potential PET-MAD relaxed 112 starts, which were made by docking it at random sites. It then tried 96 changes to the lowest. Another learned potential relaxed 144 more starts. DFT relaxed 5 of the proposed structures.", "known_errors": ["Against 9 binding energies of H, O and small molecules on Ru, Rh and Ir, derived from measurements, the mean absolute error was 0.33 eV (29% of the mean size) in rev-vdW-DF2, 0.49 (43%) in r²SCAN+rVV10, 0.33 (29%) in optB88-vdW and 0.29 (25%) in RPBE. In rev-vdW-DF2, all of them were too strong. RPBE's error is mostly that of NH₃ and two alkanes, which it binds too weakly or not at all. In rev-vdW-DF2, 7 differences between them of over 0.2 eV (0.61 on average) were 25% off, and 100% had the right sign. So rev-vdW-DF2 missed our pass mark (0.2 eV and 25%, with differences under 50% off and 85% right in sign). Trends between faces are barely tested. No measured case had a halogen, a precursor or a large ligand, or was on Mo or a compound.", "A random 75 early fragments were searched again, about three times as hard and from another seed. In rev-vdW-DF2 that found a state over 0.1 eV lower (3% of a mean formation energy) in 6 of them, by at most 0.8 eV. The larger ones among them had had about 50 to 65 starts on PET-MAD, where later ones have 112."], "first_starts_that_became_something_else_on_PET-MAD": {"cyclo[C(CHO)CHCHCH]*": 3, "CHCHCHCCO* + H*": 2, "cyclo[CCHCHCHOCH]*": 1, "CHCCHCCHO* + H*": 1, "others": 1}, "formation_energy_eV": {"reaction": "5 CH4(g) + H2O(g) → CHCHCHCCHO* + 9 H2(g)", "rev-vdW-DF2": 4.71, "r²SCAN+rVV10": 5.17, "optB88-vdW": 4.79, "RPBE": 6.9, "range": "2.19 eV, 41% of their mean size (0.46 eV without RPBE)", "signs": "agree"}, "in_rev-vdW-DF2": {"bonded": "C to 2 Ir (×2); C to 1 Ir (×2); O to 1 Ir", "bonds_to_the_slab_Å": {"C1–Ir(s)": [2.02, 2.13], "C3–Ir(s)": [2.21], "C5–Ir(s)": [2.23], "C7–Ir(s)": [2.06, 2.16], "O10–Ir(s)": [2.11]}, "own_bonds_Å": {"C1–C3": 1.48, "C3–C5": 1.42, "C5–C7": 1.48, "C7–C8": 1.43, "C8–O10": 1.27}, "bader_charge_e": -0.55, "bader_charges_e": {"C1": -0.22, "C3": -0.07, "C5": -0.07, "C7": -0.22, "C8": 0.79, "O10": -1.03}, "work_function_eV": {"clean": 5.75, "with_it": 4.67}, "d_band_centre_of_the_bonded_atoms_when_clean_eV": -2.13, "largest_move_of_a_slab_atom_Å": 0.28, "wavenumbers_cm-1": "120 193 225 280 307 331 376 410 463 537 590 624 720 768 825 897 909 970 1015 1083 1120 1177 1291 1317 1373 1440 2952 2978 3047 3060", "poses_and_their_eV_above_it_on_the_structures_mesh": [["C to 2 Ir (×2); C to 1 Ir (×2); O to 1 Ir", 0.0], ["C to 2 Ir (×2); C to 1 Ir (×3); O to 1 Ir", 0.08], ["C to 2 Ir (×2); C to 1 Ir (×2); O to 1 Ir", 0.15], ["C to 1 Ir (×2); C to 2 Ir; O to 1 Ir", 0.58]], "structure_Å": "C1 0.00 0.00 1.70; H2 0.66 0.47 2.45; C3 -1.25 -0.64 2.17; H4 -1.98 -0.06 2.75; C5 -1.26 -2.06 2.18; H6 -2.00 -2.63 2.75; C7 -0.01 -2.69 1.72; C8 0.95 -3.31 2.58; H9 0.76 -3.40 3.66; O10 2.05 -3.79 2.16; Ir(s) 0.86 -1.33 0.28; Ir(s) -0.49 1.06 0.04; Ir(s) -1.97 -1.34 0.20; Ir(s) -0.50 -3.75 0.02; Ir(s) 2.25 -3.73 0.07"}, "run_times": ["a search for a fragment's poses with the learned potential PET-MAD (106 atoms): 1,256 s on 16 vCPUs (AMD EPYC).", "relaxations with a learned potential, and not DFT (106 atoms): 28 s on one shared H100.", "rev-vdW-DF2 relaxation of a slab, 6 runs (96 to 106 atoms): 58 to 227 s each on 16 vCPUs (AMD EPYC).", "rev-vdW-DF2 single point on a slab, with a search for lower electronic states, 4 runs (96 to 106 atoms): 30 to 674 s each on 16 vCPUs (AMD EPYC).", "r²SCAN+rVV10 single point on a slab, with a search for lower electronic states, 2 runs (96 to 106 atoms): 206 to 292 s each on 16 vCPUs (AMD EPYC).", "optB88-vdW single point on a slab, with a search for lower electronic states, 2 runs (96 to 106 atoms): 52 to 89 s each on 16 vCPUs (AMD EPYC).", "RPBE single point on a slab, with a search for lower electronic states, 2 runs (96 to 106 atoms): 39 to 61 s each on 16 vCPUs (AMD EPYC).", "rev-vdW-DF2 force constants of an adsorbate by finite differences in the DFT code, 2 runs (106 atoms): 1,007 to 1,010 s each on 16 vCPUs (AMD EPYC)."]}